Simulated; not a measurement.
{"formula": "Ba2La2NiTe2O12", "space_group": "R-3", "property": "relaxed structure and formation energy", "method": {"name": "r²SCAN+U (U = 2.4 eV on Ni)", "program": "dft", "known_error": "On oxides and halides with a U in our tests, it missed measured formation enthalpies by 0.03 eV per atom and volumes by 1% on average. Its competing phases and elements may have used one too. Put on one zero, their energies agreed within 0.13 meV per atom in nine of ten, but about one magnetic run in fifty ended in another state."}, "notes": ["A learned potential took the relaxation's first steps, and DFT finished it. No distortion of lower symmetry was looked for, except any that an order of spins or orbitals brings, so the crystal may be unstable against one.", "The values with spin–orbit coupling rest on a further run, with no atom moved and the spins started along c. All the others leave it out.", "The hull is built from a list of measured and predicted phases of these elements, in the same method. Most of those were relaxed by a learned potential and then loosely by DFT, which in a few left the potential's cell as it was.", "The energies of the metals with a U, and of O₂, F₂ and Cl₂, each have a shift that is fitted to measured formation enthalpies.", "A label such as O1 counts that element's sites, in the structure's order.", "Our list of phases has no other structure of this formula, so none was compared.", "Its gap is called direct or indirect in the zone of the magnetic cell, which is twice as large as the crystal's primitive cell and folds its bands.", "In our tests on oxides of divalent Mn or Ni, the gap in r²SCAN with a U was mostly too narrow, by up to 1.8 eV.", "r²SCAN+U can choose the wrong magnetic order, or give one to a crystal that really has none."], "structure": {"cell": {"a": 5.701, "c": 27.695}, "sites": [["Ba", "6c", 0, 0, 0.1361], ["La", "6c", 0, 0, 0.2896], ["Ni", "3a", 0, 0, 0], ["Te", "6c", 0, 0, 0.4147], ["O", "18f", -0.0033, 0.4607, 0.8846], ["O", "18f", 0.027, 0.5727, 0.296]], "relaxed_in": "r²SCAN+U (U = 2.4 eV on Ni)", "before_relaxation": {"source": "a calculated one from the Open Quantum Materials Database", "space_group": "R-3", "cell": {"a": 5.693, "c": 27.481}, "sites": [["Ba", "6c", 0, 0, 0.1351], ["La", "6c", 0, 0, 0.2894], ["Ni", "3a", 0, 0, 0], ["Te", "6c", 0, 0, 0.4154], ["O", "18f", 0.0011, 0.4643, 0.8837], ["O", "18f", 0.0245, 0.5733, 0.296]]}}, "values": {"formation_energy_eV_per_atom": -2.511, "energy_above_hull_meV_per_atom": 0, "band_gap_eV": 3.66, "gap_is_direct": true, "least_direct_gap_eV": 3.66, "density_g_per_cm3": 6.76, "volume_Å3_per_atom": 13.68, "magnetic_order": "antiferromagnetic", "kind_of_order_is_decided_in_this_method": true, "net_moment_μB_per_formula_unit": 0.0, "formation_energy_with_spin_orbit_eV_per_atom": -2.504, "band_gap_with_spin_orbit_eV": 3.66, "dimensions_of_bonding": 3, "is_polar": false, "nearest_neighbours_Å": {"Te–O": 1.89, "Ni–O": 2.09, "La–O": 2.52, "Ba–O": 2.7}, "neighbours": {"Ba": "12 O at 2.70 to 3.28 Å [distorted BaO₁₂ anticuboctahedron]", "La": "9 O (3 at 2.52, 3 at 2.60 and 3 at 2.73 Å) [3 more O at 3.20 Å]", "Ni": "6 O at 2.09 Å [NiO₆ octahedron, angles 82 to 98°]", "Te": "6 O (3 at 1.89 and 3 at 1.97 Å) [TeO₆ octahedron, angles 85 to 97°]", "O1": "1 Te at 1.89 Å, 1 La at 2.60 Å and 3 Ba (1 at 2.70, 1 at 2.82 and 1 at 3.12 Å)", "O2": "1 Te at 1.97 Å, 1 Ni at 2.09 Å (Te–O–Ni 159°), 2 La at 2.52 and 2.73 Å and 1 Ba at 3.28 Å"}, "shortest_distances_of_other_pairs_Å": {"La–Ni": 3.51, "Ba–Te": 3.62, "Ba–Ba": 3.7, "Ba–Ni": 3.77}, "lowest_mixture_of_other_formulas": [{"formula": "Ba2NiTeO6", "space_group": "R-3m", "share_of_atoms": 0.526, "formation_energy_eV_per_atom": -2.203, "structure_is_from": "the Materials Project"}, {"formula": "La2TeO6", "space_group": "P2_12_12_1", "share_of_atoms": 0.474, "formation_energy_eV_per_atom": -2.84, "structure_is_from": "the Materials Project"}], "energy_above_that_mixture_meV_per_atom": -7}, "notes_on_the_results": {"notes": ["The formation energy is relative to bcc Ba, double hcp La, Ni's fitted energy, trigonal Te and O₂'s fitted energy.", "The relaxed crystal is itself among the listed phases, one from our own calculations.", "Occupations of the d shells' natural orbitals, out of 1 for each spin, with U = 2.4 eV on Ni: Ni, majority 1.00 × 3, 0.99 × 2 and minority 1.00, 0.99 × 2, 0.13 × 2."]}, "run_times": {"relaxation_and_ground_state": ["r²SCAN+U single point, 3 runs (19 atoms, 32 k-points): from 11 s (light settings) to 16 s (spin-polarised) on 4 vCPUs (AMD EPYC), summing to 42 s.", "r²SCAN+U single point, 7 runs (spin-polarised): from 7 s (38 atoms, 16 k-points, light settings) to 79 s (38 atoms, 100 k-points) on 16 vCPUs, summing to 2.5 min.", "r²SCAN+U relaxation (19 atoms, 32 k-points, spin-polarised, 7 steps): 11 s on 16 vCPUs (AMD EPYC).", "r²SCAN+U single point with band energies, 2 runs (38 atoms, 100 k-points, spin-polarised): 54 s (bands at 7 k-points) and 97 s (bands at 106 k-points) on 16 vCPUs (AMD EPYC).", "r²SCAN+U+SOC single point with band energies (38 atoms, 12 k-points, bands at 12 k-points): 5.2 min on 16 vCPUs (AMD EPYC).", "Together these used 2.8 vCPU-hours."]}}